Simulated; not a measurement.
{"formula": "La2Th", "space_group": "I4/mmm", "property": "Bader charges", "method": {"name": "r²SCAN, with Bader's analysis of the density", "program": "our DFT code", "known_error": "In our tests on over 100 crystals, our DFT code's and VASP's mean charges of an element differed by 0.01 e in the median, and by about 0.3 e at most, in perchlorates, where our DFT code's match a calculation with all the electrons."}, "notes": ["A Bader charge is not an oxidation state: in a salt it's usually smaller, and in an alloy it also counts how the atoms share the space.", "Our own script averages the atoms' charges, and gives any maximum of the density on a bond between two like atoms of a non-metal or metalloid to those atoms.", "Electrons between the atoms, as in an electride, count as an atom's unless the density has a maximum there.", "The values leave out spin–orbit coupling."], "values": {"mean_charges_e": {"La": 0.28, "Th": -0.56}, "mean_basin_volumes_Å3": {"La": 33.7, "Th": 38.6}}, "structure": {"cell": {"a": 3.618, "c": 16.181}, "sites": [["La", "4e", 0, 0, 0.3477], ["Th", "2a", 0, 0, 0]], "relaxed_in": "r²SCAN", "starting_structure": "a calculated one from the Alexandria database"}, "ground_state": {"method": "r²SCAN", "program": "our DFT code", "energy_above_hull_meV_per_atom": 0, "magnetic_order": "none"}, "run_times": {"this_property": ["Our DFT code, r²SCAN single point with Bader charges (3 atoms, 1,944 k-points): 19 s on 4 vCPUs (Intel Xeon)."]}}